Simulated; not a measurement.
{"fragment": "Cl", "formula": "Cl", "covered_by": "Ni*, 21 in the cell, or 22.4 a nm²", "face": "NiAl(110)", "about": "Part of a network of reactions for the thermal atomic layer deposition of NiAl on itself. The slab was cut from the crystal at rev-vdW-DF2's lattice (a = 2.881 Å), and is 6.2 Å thick, with its lowest 50% of atoms held and Al and Ni outermost. In rev-vdW-DF2 it had the lowest surface energy of 8 endings of 5 low-index faces that aren't polar, each in its smallest cell, at chemical potentials midway between those of the film's equilibria with its two neighbouring solids. In rev-vdW-DF2's tests of this slab with Cl, CO and an adatom, a finer k-mesh than the energies' moved an energy of adsorption by up to 0.02 eV (1.2%), a wider cell (where the site was the same) by 0.01 eV (1.1%), and more held layers by 0.04 eV (2.9%), where the percentages are of those energies' mean size.", "method": "Plane-wave PAW DFT in our DFT code. rev-vdW-DF2 made the structures and vibrations, from starts that learned potentials proposed, and r²SCAN+rVV10, optB88-vdW and RPBE are single points on those structures. optB88-vdW is close kin to rev-vdW-DF2, so their agreement shows little. RPBE has no dispersion, so it binds large fragments too weakly, to the slab and to each other. A star marks what is adsorbed. Energies are electronic, with no zero-point energy unless they say so. PET-MAD ran with D3 dispersion. The slab is Al32Ni32, with its lowest 32 atoms held, in a cell of 0.94 nm² by 25 Å, with a dipole correction. Its k-mesh is 2×2 shifted for structures and 3×3 for energies, which are extrapolated from a Gaussian smearing of 0.2 eV. Each energy had a search for lower electronic states. rev-vdW-DF2's also tested for a magnet, and the other methods have spin only where it found one. In a bond or a structure the slab's atoms are marked (s) and the layer's (l), and z is from the slab's highest atom under the layer alone. Atoms count as bonded within 1.22 times the sum of their covalent radii plus 0.1 Å, and hollows of different stacking aren't told apart. Wavenumbers are with the slab held still, so by the reduced mass the stretch of a bond to one of its atoms is too low, by up to about half where that atom is much the lighter. The layer is held still too, so the stretch of a heavy atom's bond to one of its light atoms can be several times too low. The layer serves as the surface. Its atoms stay near their places in the lowest arrangement found in which all touch the slab, and none of the slab's moves by over about 1.8 Å. Each energy is taken against that layer alone. Whatever the equation names is added to the whole layer. Whether such a layer would form, or last at a process's temperature, isn't tested here.", "the_layer_alone_in_rev-vdW-DF2": {"copies_by_their_bonds": {"Ni to 1 Al and 1 Ni": 8, "Ni to 2 Al and 1 Ni": 6, "Ni to 1 Al": 4, "Ni to 2 Al and 2 Ni": 2, "Ni to 1 Ni": 1}, "contacts_of_bonding_length_between_copies": {"Ni–Ni": 63}}, "known_errors": ["Against 9 binding energies of H, O and small molecules on Ru, Rh and Ir, derived from measurements, the mean absolute error was 0.33 eV (29% of the mean size) in rev-vdW-DF2, 0.49 (43%) in r²SCAN+rVV10, 0.33 (29%) in optB88-vdW and 0.29 (25%) in RPBE. In rev-vdW-DF2, all of them were too strong. RPBE's error is mostly that of NH₃ and two alkanes, which it binds too weakly or not at all. In rev-vdW-DF2, 7 differences between them of over 0.2 eV (0.61 on average) were 25% off, and 100% had the right sign. So rev-vdW-DF2 missed our pass mark (0.2 eV and 25%, with differences under 50% off and 85% right in sign). Trends between faces are barely tested. No measured case had a halogen, a precursor or a large ligand, or was on Mo or a compound.", "That check is of clean faces. Among spectators only two values were checked, water's binding among O on Ru and CO's barrier to burning among O on Rh (with 0.44 of a layer, against the measured 0.5), and the mean absolute error was 0.18 eV (20% of the mean size) in rev-vdW-DF2, 0.33 (37%) in r²SCAN+rVV10, 0.18 (21%) in optB88-vdW and 0.27 (30%) in RPBE. These are too few for a pass.", "A lower arrangement may exist. A fragment that is no step's reactant has seldom had such a start.", "Of 161 random states and tops on covered faces, a search twice as long from another seed found one lower by over 0.1 eV for 29 (18%), by 1.12 eV at most, and only a higher one for 25. It found one for 1 of the 2 that had none.", "In 14 random cases with no spin in the narrower cells, VASP's r²SCAN+rVV10 gave the saddles' heights over their two ends within 0.008 eV of this program's on average (1.0% of their mean size), and 0.04 eV at worst."], "search": "The learned potential PET-MAD relaxed 32 starts. Another learned potential relaxed the lowest again, with more starts. DFT relaxed 5 of the proposed structures.", "reaction": "Cl(g) → Cl*", "its_energy_eV": {"covered": {"rev-vdW-DF2": -3.76, "r²SCAN+rVV10": -3.97, "optB88-vdW": -3.91, "RPBE": -3.84, "range": "0.21 eV, 5% of their mean size (0.21 eV without RPBE)", "signs": "agree"}, "clean": {"rev-vdW-DF2": -3.32, "r²SCAN+rVV10": -3.45, "optB88-vdW": -3.29, "RPBE": -2.77}}, "rise_from_the_clean_face_eV": {"rev-vdW-DF2": -0.44, "r²SCAN+rVV10": -0.52, "optB88-vdW": -0.62, "RPBE": -1.07, "range": "0.63 eV, 95% of their mean size (0.18 eV without RPBE)", "signs": "agree"}, "in_rev-vdW-DF2": {"bonded": "Cl to 2 Ni", "bonded_on_the_clean_face": "Cl to 1 Al and 2 Ni", "bonds_to_the_slab_Å": {"Cl1–Ni(l)": [2.19, 2.2]}, "bader_charge_e": -0.47, "work_function_eV": {"the_layer_alone": 5.3, "with_it": 5.42}, "moment_of_the_cell_μB": {"the_layer_alone": 1.29, "with_it": 6.23}, "wavenumbers_cm-1": "32 175 260", "structure_Å": "Cl1 0.00 0.00 4.65; Ni(l) -0.82 0.92 2.82; Ni(l) 1.40 -0.60 3.08"}, "doubts": ["Some of these results are doubtful; see the notes after them."], "notes_on_the_results": {"doubts": ["Cl* moves an atom of the slab or the layer by 1.38 Å, so it doesn't simply lie on the face as that was cut.", "Cl* has a moment in r²SCAN+rVV10 that differs from rev-vdW-DF2's by over 2 μB, so that energy may include the slab's own magnetism.", "The layer alone has a moment in r²SCAN+rVV10 and RPBE that differs from rev-vdW-DF2's by over 2 μB, so that energy may include the slab's own magnetism.", "The layer alone had the program's warning on its electronic state: unconfirmed state."]}, "run_times": ["a search for a fragment's layers with the learned potential PET-MAD (86 atoms): 1,406 s on 16 vCPUs (AMD EPYC).", "anneals by molecular dynamics, and relaxations with a learned potential, and not DFT (85 atoms): 86 s on one shared H100.", "relaxations with a learned potential, and not DFT, 2 runs (85 to 86 atoms): 1 to 3 s each on one shared H100.", "rev-vdW-DF2 relaxation of a slab in our DFT code, 10 runs (85 to 86 atoms): 142 to 356 s each on 16 vCPUs (AMD EPYC, Intel Xeon).", "rev-vdW-DF2 single point on a slab in our DFT code, with a search for lower electronic states, 4 runs (85 to 86 atoms): 182 to 466 s each on 16 vCPUs (AMD EPYC, Intel Xeon).", "a search for a fragment's poses with the learned potential PET-MAD (86 atoms): 56 s on 16 vCPUs (AMD EPYC).", "r²SCAN+rVV10 single point on a slab in our DFT code, with a search for lower electronic states, 2 runs (85 to 86 atoms): 703 to 1,963 s each on 16 vCPUs (AMD EPYC, Intel Xeon).", "optB88-vdW single point on a slab in our DFT code, with a search for lower electronic states, 2 runs (85 to 86 atoms): 643 to 656 s each on 16 vCPUs (AMD EPYC, Intel Xeon).", "RPBE single point on a slab in our DFT code, with a search for lower electronic states, 2 runs (85 to 86 atoms): 231 to 316 s each on 16 vCPUs (AMD EPYC).", "rev-vdW-DF2 force constants of an adsorbate by finite differences in our DFT code (86 atoms): 221 s on 16 vCPUs (Intel Xeon)."]}